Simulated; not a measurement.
{"material": "Fm-3m Ag(111) on P6₃/mmc Cr₂AlC(0001)", "family": "joints between two conductors", "design": {"substrate": "Cr2AlC", "film": "Ag", "fit": 1}, "method": "One abrupt interface between two stoichiometric slabs in vacuum, at 0 K, with the film strained to the substrate. Indices are on the axes of each space group's standard setting. Each crystal was relaxed beforehand in r²SCAN+rVV10 in VASP. The learned potential PET-MAD ranked its faces and endings, and with D3 chose the arrangement, and but for magnetic metals and some other magnets set the film's thinning and inner displacements and each slab's far face, which DFT holds as they are. r²SCAN+rVV10 in our DFT code (PAW, 480 eV, dipole correction) relaxed up to 6 Å on each side of the interface, and the same atoms of each slab alone, for up to three pairs of endings. The values are those of the pair with the highest work of separation less the cost of its two cuts, which is the potential's less what the bare slabs gain in DFT.", "check_against_measurements": {"summary": "The works were compared with published values for 30 pairs. The 6 pairs of solid elements, whose values rest on estimated surface energies, were 0.27 J/m² off (root mean square), but the 24 of a metal on a carbide, nitride or boride, mostly measured as liquid drops and then raised by 28% (the median by which the solid metals' calculated surface energies exceed their liquids' measured surface tensions), were 1.3 J/m² too high on average, and their differences hardly beat predicting none (1.15 against 1.26 J/m²). The work functions of 41 faces, nearly all of elements, were 0.31 eV off, and 0.11 eV too low on average. Works between other compounds, and the distance, are unchecked. About a fifth of the library was added after this comparison: most of its magnets, ordered alloys and semimetals, every crystal of over 24 atoms, and those with Pr, Nd or a noble gas.", "properties": {"work of separation": {"bar": "missed, with an error in a change of 1.18 J/m², against a bar of 0.45 and 1.44 for predicting no change", "least_change_taken_as_resolved": "1.45 J/m²"}, "contact potential": {"bar": "missed, with an error in a change of 0.41 eV, against a bar of 0.30 and 0.82 for predicting no change", "least_change_taken_as_resolved": "0.45 eV"}}}, "warnings": ["Cr₂AlC is taken to have no magnetic order, and so has no spin here, whether or not r²SCAN would give it a moment.", "Nothing tests how far the two crystals would react in time, or whether this interface could be grown. Other faces, endings or oxygen contents can give very different values."], "substrate": {"formula": "Cr2AlC", "space_group": "P6_3/mmc", "lattice_lengths_A": [2.824, 2.824, 12.603], "face": "(0001)", "cells_in_the_ending": 1, "outer_planes_before_relaxing": "Cr, C at 1.1 Å, Cr at 2.1 Å", "on_the_relaxed_bare_face": "each element's outermost atom lies at a depth of 0.0 Å for Cr, 1.0 Å for C and 4.2 Å for Al", "bare_work_function_eV": 4.72}, "film": {"formula": "Ag", "space_group": "Fm-3m", "lattice_lengths_A": [4.083, 4.083, 4.083], "face": "(111)", "cells_in_the_ending": 1, "outer_planes_before_relaxing": "Ag, Ag at 2.4 Å", "note": "The lattice lengths are the unstrained crystal's, and the bare levels the strained film's.", "bare_work_function_eV": 4.57}, "fit": "1 cell of Ag(111) on 1 of Cr₂AlC(0001), with [01-1] along [11-20], in 6.9 Å² and 13 atoms; the film is strained by −2.2% and −2.2% in the plane and +1.9% along its normal", "values": {"work_of_separation_J_per_m2": 3.45, "shortest_distance_across_A": 2.82, "contact_potential_eV": -0.15}, "standard_errors": {}, "definitions": {"work_of_separation_J_per_m2": "The energy to part the interface into two relaxed slabs, with the film still strained.", "shortest_distance_across_A": "The shortest distance between an atom of the substrate and one of the film.", "contact_potential_eV": "The film's work function less the substrate's, on the bare faces that join."}, "search": ["the learned potential PET-MAD, with D3's dispersion, relaxed 32 placings of 2 pairs of endings, and has a work of separation of 3.44 J/m² for this one", "Cr₂AlC ends, before relaxing and in one cell of its face, in Cr, C at 1.1 Å, Cr at 2.1 Å"], "other_endings": ["in the same DFT with Cr₂AlC ending in Al, Cr at 2.1 Å, which ranks 0.43 J/m² behind: contact potential +0.07 eV and work of separation 2.98 J/m², with a bare work function of 4.50 eV for Cr₂AlC and Ag–Al nearest across (its joined cell's furthest atom, of Al, moved 0.06 Å)"], "bonding": "shortest distance across 2.82 Å (Ag–Cr, the film's atom first); contacts within 1.17 times their covalent radii and 0.7 Å of both atoms' shortest: Ag–Cr 43.4 per nm² at 2.82–2.84 Å", "structure": {"cell_A": [[2.824, 0.0, 0.0], [-1.412, 2.446, 0.0], [0.0, 0.0, 35.84]], "symbols": "Al Cr C Cr Al Cr C Cr Ag Ag Ag Ag Ag", "substrate_atoms": 8, "positions_from_the_learned_potential_A": [[-0.0, 1.64, 6.67], [1.41, 0.82, 8.85], [-0.0, 0.0, 9.9], [0.0, 1.63, 10.98], [1.41, 0.81, 13.08], [-0.0, 1.63, 15.18], [1.41, 2.44, 16.26], [1.41, 0.81, 17.3], [1.39, 2.43, 29.17], [-0.02, 1.61, 26.76], [1.38, 0.79, 24.37], [1.39, 2.43, 21.98], [-0.01, 1.63, 19.59]], "relaxed_positions_A": [[-0.0, 1.64, 6.67], [1.41, 0.82, 8.85], [-0.0, 0.0, 9.9], [0.0, 1.63, 10.98], [1.41, 0.82, 13.07], [0.0, 1.63, 15.16], [1.41, 2.44, 16.24], [1.41, 0.81, 17.25], [1.41, 2.43, 29.16], [-0.0, 1.61, 26.75], [1.4, 0.8, 24.36], [1.4, 2.44, 21.97], [-0.01, 1.63, 19.56]], "largest_force_eV_per_A": 0.057}, "run_times": ["structure search with the learned potential PET-MAD and D3 (13 atoms): 60 s on 16 vCPUs (AMD EPYC).", "r²SCAN+rVV10 relaxation of a slab in our DFT code, 5 runs (5 to 13 atoms): 10 to 28 s each on 16 vCPUs (AMD EPYC, Intel Xeon).", "r²SCAN+rVV10 single point of a slab in our DFT code, 5 runs (5 to 13 atoms): 6 to 18 s each on 16 vCPUs (AMD EPYC, Intel Xeon)."]}